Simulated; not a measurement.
{"title": "On fluorinated rutile SnO₂(110), with 9.3 F per nm², one Sn atom takes 2 I in exchange for the surface's halide", "sort": "ligand exchange", "process": "A model of a step in thermal atomic layer etching. Materials and reagents are varied systematically, so this pair needn't be a known or workable etch.", "surface": "fluorinated rutile SnO₂(110), with 9.3 F per nm². The reacting atom is one of the top Sn atoms, chosen for its bonds to F. It starts with 5 O and 1 F as neighbours, of which 1 F is terminal.", "notation": "Each energy is that of its equation's right side less the left, so it's negative where energy is released. What isn't in square brackets is a gas.", "series": [{"series": "On fluorides and fluorinated surfaces, a metal atom takes 2 I in exchange for the surface's halide", "what_changes": "the surface", "here": "fluorinated rutile SnO₂(110), with 9.3 F per nm²"}, {"series": "On fluorinated rutile SnO₂(110), with 9.3 F per nm², one Sn atom takes 2 of an anionic ligand in exchange for the surface's halide", "what_changes": "the ligand", "here": "I"}, {"series": "On fluorinated rutile SnO₂(110), with 9.3 F per nm², one Sn atom takes one I after another", "what_changes": "their number", "here": 2}], "method": {"slab": "The slab was cut from the bulk crystal, with 4 trilayers, of which the lowest 2 are held. Some of the top layer's O were each exchanged for two F, at places that were sought with the learned potential PET-MAD and ranked in r²SCAN+rVV10. Its back has the same ending, which is held too. For this record DFT relaxed all but the 78 held atoms of the slab's 156 (Sn₄₈O₈₄F₂₄), in a periodic cell of 11.71 by 11.71 Å at 70° (1.29 nm²) that is 35 Å high.", "dft": "Plane-wave PAW DFT in our DFT code, with a cutoff of 570 eV (around which the plane waves fade out), the Γ point alone, Gaussian smearing of 0.02 eV and a dipole correction. Each gas is one molecule in a box, at the same cutoff. Structures were converged on r²SCAN+rVV10's own forces, to 0.03 eV/Å unless a doubt says otherwise, by our optimiser, in which a learned potential only chooses the next point. Each energy is then a single point with a search for lower electronic states, magnetic ones included. The values in HSE06-D3(BJ), rev-vdW-DF2, RPBE and ωB97M-V are such single points on r²SCAN+rVV10's structures, and not those methods' own minima or saddles. RPBE has no dispersion term, so can put a state that dispersion binds, as it does a large adsorbed molecule, far too high.", "search": "Each changed surface was searched with the potential PET-MAD-S 1.6, learned from r²SCAN without spin, with D3(BJ) added, in 144 to 768 relaxations from random starts, short hot dynamics, ligands placed anew and hops of anions. Only forms in which every ligand is whole and bonded to the reacting atom, and no other metal atom has moved by over 1.6 Å, were counted. Those counts include a deeper search, from new starts and with more moves of anions, for the surface without its Sn atom and 4 F. The vacancy was also searched without the limit on moves, which gained 0.1 eV at most. Molecules' shapes and spins were searched with the learned potential OrbMol-v2. DFT relaxed the lowest one or few of each, and its own lowest is given. A lower form may exist."}, "known_errors": ["This sort missed our check against the temperatures at which chlorosilanes and TiCl₄ begin to etch fluoride powders, which tests only an order. Over 17 cases, the energy of an atom's whole removal from one flat face in r²SCAN+rVV10 put 28 of 38 like pairs (74%) in the measured order, where the mark was 75% and chance gives 50%. Those cases rest on seven slabs, and no other ligand or sort of surface was tested.", "A search with twice the effort and another seed led DFT to a form of one of the changed surfaces over 0.1 eV lower in 11 of 46 repeated cases (by up to 1.33 eV). Those repeats were made without any deeper search. On halides, slabs with 1.5 to 2.1 times the atoms changed 12 cases' energies by 0.076 eV on average (2.1% of their mean size), and by at most 0.22. VASP, on the same structures and where it found the same total moments, changed 26 cases' energies by 0.035 eV on average (1.3% of their mean size), and by at most 0.18. A finer k-mesh changed 24 cases' energies by 0.007 eV on average (0.2% of their mean size), and by at most 0.08.", "With two or more ligands on the atom, one search alone can miss a far lower form. ", "Molecules and crystals passed our check of the changes between like cases, against measured or tabulated enthalpies, which include the vibrations that these energies lack. r²SCAN+rVV10's mean errors, with their shares of the enthalpies' mean size, were 0.17 eV (5%) for 19 sublimations of halides, 0.10 eV (9%) for 13 gaseous dimers and adducts, 0.31 eV (33%) for 9 gas reactions that each exchange two to four F for Cl (half of it from InF₃ alone) and 0.33 eV (35%) for 4 reactions that form gaseous acetylacetonates. In the first two groups its values mostly lie above the enthalpies. On r²SCAN+rVV10's structures the four shares were 4, 8, 50 and 52% in HSE06-D3(BJ); 11, 10, 39 and 46% in rev-vdW-DF2; 43, 42, 41 and 53% in RPBE; 4, 5, 35 and 24% in ωB97M-V.", "Energies are electronic ones, extrapolated to no smearing, with no zero-point, thermal or entropy terms and no spin–orbit coupling. They hold for this slab and coverage, and the slab's size wasn't varied for this case.", "These are differences between minima. No barrier was calculated, nor any decomposition of the ligands, and each gas is the one written molecule, though some would condense or form larger ones."], "doubts": ["Binding on this face changes with the number of layers. On the bare slab, split water is bound about 0.1 eV (6%) more weakly than with five or six."], "values": [{"quantity": "energy for the atom to leave as its plain halide", "definition": "[the starting surface] → [the surface without its Sn atom and 4 F] + SnF₄", "eV": {"r²SCAN+rVV10": 5.96, "HSE06-D3(BJ)": 5.73, "rev-vdW-DF2": 4.69, "RPBE": 2.67, "ωB97M-V": 5.98}, "agreement": "The 4 methods with dispersion agree on the sign, and span 1.29 eV, or 22% of r²SCAN+rVV10's value. RPBE, without dispersion, has the same sign as r²SCAN+rVV10."}, {"quantity": "energy of the whole removal from this site", "definition": "[the starting surface] + 2 HI → [the surface without its Sn atom and 4 F] + SnF₂I₂ + 2 HF", "eV": {"r²SCAN+rVV10": 4.57, "HSE06-D3(BJ)": 4.1, "rev-vdW-DF2": 3.29, "RPBE": 1.32, "ωB97M-V": 4.58}, "agreement": "The 4 methods with dispersion agree on the sign, and span 1.29 eV, or 28% of r²SCAN+rVV10's value. RPBE, without dispersion, has the same sign as r²SCAN+rVV10."}, {"quantity": "energy of the whole removal from this site by that reagent", "definition": "[the starting surface] + 2 SiI₄ → [the surface without its Sn atom and 4 F] + SnF₂I₂ + 2 SiFI₃", "eV": {"r²SCAN+rVV10": 3.42, "HSE06-D3(BJ)": 3.36, "rev-vdW-DF2": 2.29, "RPBE": 0.35, "ωB97M-V": 3.43}, "agreement": "The 4 methods with dispersion agree on the sign, and span 1.14 eV, or 33% of r²SCAN+rVV10's value. RPBE, without dispersion, has the same sign as r²SCAN+rVV10."}], "notes": ["In 144 relaxations, from the site as it was prepared, the potential found no minimum for the Sn atom with 2 I on it, or for a state on the way to it. Most often a ligand broke up or bonded to another atom than a metal's. So the values that need it aren't given."], "states": {"about": "All of these are r²SCAN+rVV10's, unless a key names another method. An atom's number is its place in the cell, and a bonded neighbour is any atom within about 1.3 times the sum of the covalent radii. A slab's gap and edges are those of the whole thin slab at its k-points, surface states and underside included, so they aren't the material's own. Where a molecule has no bound empty level, its LUMO is a state of its box. The dipole is the whole cell's, and is positive where its positive end is on top. Numbers differ from state to state. Positions are those of the reacting atom, its ligands and their bonded neighbours, or of the atoms around a vacancy, with the vacuum along +z.", "each": [{"state": "the starting surface", "formula": "Sn₄₈O₈₄F₂₄", "bonded_neighbours_Å": {"Sn139": "F151 1.90, O109 2.09, O123 2.09, O131 2.09, O127 2.09, O121 2.09"}, "bonds_that_tie_it_to_the_surface_Å": {"Sn139": [2.09, 2.09, 2.09, 2.09, 2.09]}, "bader_charges_e": {"Sn139": 2.65}, "gap_eV": {"r²SCAN+rVV10": 2.17, "HSE06-D3(BJ)": 3.29}, "band_edges_from_the_vacuum_eV": {"r²SCAN+rVV10": {"highest_filled": -9.93, "lowest_empty": -7.76}, "HSE06-D3(BJ)": {"highest_filled": -10.93, "lowest_empty": -7.64}}, "dipole_e_Å": -0.01, "positions_Å": "O109 7.16 0.92 16.07; O121 9.24 0.74 18.04; O123 6.62 -1.09 18.04; O127 5.08 1.10 18.04; O131 7.70 2.94 18.04; Sn139 7.16 0.92 18.15; F151 7.16 0.92 20.05"}, {"state": "the surface with 1 I on its Sn atom and 1 F fewer", "formula": "Sn₄₈O₈₄IF₂₃", "bonded_neighbours_Å": {"Sn139": "O131 2.11, O121 2.11, O123 2.11, O127 2.11, O109 2.14, I156 2.68"}, "bonds_that_tie_it_to_the_surface_Å": {"Sn139": [2.11, 2.11, 2.11, 2.11, 2.14]}, "ligands'_bonds_to_metal_atoms_Å": ["I: I156–Sn139 2.68"], "rise_from_its_starting_place_Å": 0.09, "bader_charges_e": {"Sn139": 2.31, "I156": -0.26}, "gap_eV": {"r²SCAN+rVV10": 0.23, "HSE06-D3(BJ)": 0.87}, "dipole_e_Å": 0.3}, {"state": "HI", "formula": "HI", "bonded_neighbours_Å": {"H1": "I2 1.61"}, "bader_charges_e": {"H1": -0.06, "I2": 0.06}}, {"state": "HF", "formula": "HF", "bonded_neighbours_Å": {"H1": "F2 0.92"}, "bader_charges_e": {"H1": 0.72, "F2": -0.72}}, {"state": "the surface without its Sn atom and 4 F", "formula": "Sn₄₇O₈₄F₂₀", "other_starts_relaxed_by_dft_lie_higher_by_eV": [0.21, 0.46], "bonded_neighbours_Å": {"O109": "Sn85 1.97, Sn90 1.98", "O121": "Sn135 1.94, Sn143 1.95", "O131": "Sn136 1.94, Sn143 1.95", "O123": "Sn139 1.95, Sn133 1.95", "O127": "Sn139 1.95, Sn134 1.95", "Sn139": "O123 1.95, O127 1.95, O110 2.01, O126 2.16, O129 2.16", "Sn143": "O131 1.95, O121 1.95, O111 2.01, O122 2.11, O132 2.11", "Sn133": "O123 1.95, O128 2.04, O117 2.05, O115 2.06, F144 2.09, F149 2.15"}, "gap_eV": {"r²SCAN+rVV10": 1.68, "HSE06-D3(BJ)": 2.74}, "dipole_e_Å": 1.01, "positions_Å": "O109 7.17 0.92 16.01; O121 9.44 0.78 18.42; O123 6.51 -1.29 18.44; O127 4.86 1.07 18.44; O131 7.81 3.11 18.42; Sn133 7.75 -2.73 18.02; Sn139 4.66 -0.83 18.03; Sn143 9.67 2.67 18.02"}, {"state": "SnF₂I₂", "formula": "SnI₂F₂", "bonded_neighbours_Å": {"Sn1": "F2 1.90, F3 1.90, I5 2.64, I4 2.64"}, "bader_charges_e": {"Sn1": 1.98, "F2": -0.7, "F3": -0.7, "I4": -0.29, "I5": -0.29}, "homo_lumo_gap_eV": {"r²SCAN+rVV10": 3.53, "HSE06-D3(BJ)": 4.24}, "positions_Å": "Sn1 7.97 8.15 7.94; F2 6.56 9.15 8.73; F3 8.98 9.49 7.04; I4 6.95 6.51 6.14; I5 9.46 7.11 9.85"}, {"state": "SnF₄", "formula": "SnF₄", "bonded_neighbours_Å": {"Sn1": "F5 1.88, F4 1.88, F2 1.88, F3 1.88"}, "bader_charges_e": {"Sn1": 2.72, "F5": -0.68}}, {"state": "SiI₄", "formula": "SiI₄", "bonded_neighbours_Å": {"Si1": "I5 2.44, I3 2.44, I2 2.44, I4 2.44"}, "bader_charges_e": {"Si1": 2.04, "I5": -0.51}}, {"state": "SiFI₃", "formula": "SiI₃F", "bonded_neighbours_Å": {"Si1": "F2 1.58, I5 2.42, I3 2.42, I4 2.42"}, "bader_charges_e": {"Si1": 2.5, "F2": -0.87, "I5": -0.54}}]}, "run_times": ["r²SCAN+rVV10 relaxation in our DFT code, with the learned potential PET-MAD choosing the steps, 7 runs (151 to 156 atoms): 72 to 251 s each on 16 vCPUs (AMD EPYC, Intel Xeon).", "r²SCAN+rVV10 single point in our DFT code, with a search for lower electronic states, 7 runs (151 to 156 atoms): 98 to 243 s each on 16 vCPUs (AMD EPYC, Intel Xeon).", "search for low forms with the learned potential PET-MAD and D3(BJ), 6 runs (151 to 156 atoms): 526 to 5,797 s each on 16 vCPUs (AMD EPYC, Intel Xeon).", "search for low forms with the learned potential PET-MAD and D3(BJ) (156 atoms): 2,001 s on 32 vCPUs (Intel Xeon).", "rev-vdW-DF2 single point in our DFT code, with a search for lower electronic states, 4 runs (151 to 156 atoms): 67 to 567 s each on 16 vCPUs (AMD EPYC, AMD EPYC 9755, Intel Xeon).", "RPBE single point in our DFT code, with a search for lower electronic states, 4 runs (151 to 156 atoms): 55 to 205 s each on 16 vCPUs (AMD EPYC, Intel Xeon).", "HSE06-D3(BJ) single point in our DFT code, with a search for lower electronic states (156 atoms): 15 s on one H200.", "ωB97M-V single point in our DFT code, with a search for lower electronic states (156 atoms): 35 s on one H200.", "HSE06-D3(BJ) single point in our DFT code, with a search for lower electronic states (156 atoms): 21 s on one H100.", "search for a molecule's low forms with the learned potential OrbMol-v2, 6 runs (2 to 5 atoms): 9 to 16 s each on 8 vCPUs (AMD EPYC).", "r²SCAN+rVV10 relaxation of a molecule in our DFT code, with the learned potential OrbMol-v2 choosing the steps, 6 runs (2 to 5 atoms): 12 to 58 s each on 16 vCPUs (AMD EPYC, Intel Xeon).", "r²SCAN+rVV10 single point of a molecule in our DFT code, with a search for lower electronic states, 6 runs (2 to 5 atoms): 32 to 56 s each on 8 vCPUs (AMD EPYC, AMD EPYC 9755).", "rev-vdW-DF2 single point of a molecule in our DFT code, with a search for lower electronic states, 6 runs (2 to 5 atoms): 18 to 31 s each on 8 vCPUs (AMD EPYC, AMD EPYC 9755).", "RPBE single point of a molecule in our DFT code, with a search for lower electronic states, 6 runs (2 to 5 atoms): 9 to 17 s each on 8 vCPUs (AMD EPYC, AMD EPYC 9755).", "HSE06-D3(BJ) single point of a molecule in our DFT code, with a search for lower electronic states, 2 runs (2 atoms): 19 to 23 s each on 8 vCPUs (AMD EPYC).", "ωB97M-V single point of a molecule in our DFT code, with a search for lower electronic states, 2 runs (2 atoms): 66 to 90 s each on 8 vCPUs (AMD EPYC).", "HSE06-D3(BJ) single point in our DFT code, with a search for lower electronic states, 2 runs (151 atoms): 732 to 964 s each on 16 vCPUs (AMD EPYC, Intel Xeon).", "ωB97M-V single point in our DFT code, with a search for lower electronic states, 2 runs (151 atoms): 1,204 to 1,850 s each on 16 vCPUs (AMD EPYC, Intel Xeon).", "HSE06-D3(BJ) single point of a molecule in our DFT code, with a search for lower electronic states (5 atoms): 10 s on one H100.", "ωB97M-V single point of a molecule in our DFT code, with a search for lower electronic states (5 atoms): 13 s on one H100.", "HSE06-D3(BJ) single point of a molecule in our DFT code, with a search for lower electronic states, 3 runs (5 atoms): 10 to 17 s each on one H200.", "ωB97M-V single point of a molecule in our DFT code, with a search for lower electronic states, 3 runs (5 atoms): 13 to 20 s each on one H200."]}